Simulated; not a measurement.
{"formula": "RuBi4Br2", "space_group": "C2/m", "property": "orbital make-up of the electronic states", "method": {"name": "r²SCAN+rVV10, with Löwdin's projections of the states", "program": "our DFT code", "known_error": "In our tests on 61 crystals, our DFT code and VASP agreed within 0.05 eV on a centre and 1 point on a share nine times in ten, but another choice of orbitals often changes a share by 10 to 60% of itself, and typically moves a centre by 0.1 eV, or by 0.3 for an early metal's d and 0.7 for a metal's p."}, "notes": ["Our DFT code projects the states on free atoms' orbitals, made orthogonal by Löwdin's method, and our own script averages over energy, so counts and shares are approximate.", "A shell's centre is the mean energy of the middle 80% of its filled states, over all its element's atoms, and its marks are the means around their 10% and 90% points. Its count includes its share of the bonds, so a formally empty shell has one too.", "Energies are from the valence-band top, and states are counted down to −12 eV, or −17 for Bi 6s, Bi 6p and Br 4p. A shell may have gaps between its marks, so its centre is a mean and needn't be a level. Weight in a distant band can pull a mark far out, and the centre too.", "The shares of the highest filled and the lowest empty state are means over any states that are degenerate with them. Those within 0.3 eV can differ, since a flatter band nearby can outweigh that state.", "The rest of the states lies in shells that aren't named, such as most elements' outer s, or in no orbital, as between the atoms. Most metals' empty p shells aren't projected on, so their neighbours' counts and shares take in part of that weight.", "These states are calculated without spin–orbit coupling, which would split Bi 6p and Br 4p, and could mix or swap the make-up of the band edges.", "The remaining notes are on the crystal's structure and ground state.", "A crystal with this formula and space group has been made, but this one began from another, predicted structure, and needn't have the same arrangement of atoms.", "The ground state's two gaps alone don't show whether spin–orbit coupling has inverted the bands.", "Without spin–orbit coupling, the gap in r²SCAN+rVV10 of a compound of Pb, Bi or Po can be far wider than the real one, as it is in PbTe and Bi₂Te₃."], "caution": "The crystal's structure or ground state is in some doubt; see the notes after the results.", "values": {"filled_shells": {"Ru 4d": {"electrons_per_atom": 7.5, "centre_eV": -1.94, "lower_mark_eV": -4.2, "upper_mark_eV": -0.6}, "Bi 6s": {"electrons_per_atom": 1.9, "centre_eV": -10.39, "lower_mark_eV": -12.1, "upper_mark_eV": -5.1}, "Bi 6p": {"electrons_per_atom": 2.8, "centre_eV": -2.59, "lower_mark_eV": null, "upper_mark_eV": -0.6}, "Br 4p": {"electrons_per_atom": 5.4, "centre_eV": -2.92, "lower_mark_eV": -4.5, "upper_mark_eV": -1.5}}, "shares_within_0.3_eV_of_the_valence_band_top_percent": {"Ru 4d": 58, "Bi 6p": 36, "Br 4p": 2, "Bi 6s": 1, "the rest": 4}, "shares_within_0.3_eV_of_the_conduction_band_bottom_percent": {"Bi 6p": 69, "Ru 4d": 15, "Br 4p": 11, "Bi 6s": 1, "the rest": 5}, "shares_of_the_highest_filled_state_percent": {"Ru 4d": 75, "Bi 6p": 21, "Br 4p": 1, "the rest": 4}, "shares_of_the_lowest_empty_state_percent": {"Bi 6p": 70, "Ru 4d": 14, "Br 4p": 12, "the rest": 5}}, "structure": {"cell": {"a": 15.91, "b": 6.766, "c": 10.589, "beta": 129.49}, "sites": [["Ru", "4g", 0, 0.2092, 0], ["Bi", "4i", 0.0874, 0, 0.2843], ["Bi", "4i", 0.1723, 0, 0.0632], ["Bi", "4i", 0.3366, 0, 0.7788], ["Bi", "4i", 0.444, 0, 0.1377], ["Br", "4i", 0.1035, 0, 0.7274], ["Br", "4i", 0.3252, 0, 0.4288]], "relaxed_in": "r²SCAN+rVV10", "starting_structure": "a calculated one from the Alexandria database"}, "ground_state": {"method": "r²SCAN+rVV10", "program": "our DFT code", "energy_above_hull_meV_per_atom": 0, "magnetic_order": "none"}, "notes_on_the_results": {"notes": ["Part of Bi 6p lies far down, among the s bands, which pull its lower mark down to −6.5 eV, so that isn't given as a value.", "The remaining notes are on the crystal's structure and ground state.", "The crystal's relaxation moved far from the starting structure."]}, "run_times": {"this_property": ["Our DFT code, r²SCAN+rVV10 single point with density of states (14 atoms, 5×5×5 k-mesh, 10×10×10 k-mesh for the density of states): 2.3 min on 16 vCPUs (Intel Xeon)."]}}